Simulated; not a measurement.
{"formula": "Sr2ScHfAs4", "space_group": "P2/m", "property": "relaxed structure and formation energy", "method": {"name": "r²SCAN+rVV10", "program": "dft"}, "notes": ["A learned potential took the relaxation's first steps, and DFT finished it. No distortion of lower symmetry was looked for, except any that an order of spins or orbitals brings, so the crystal may be unstable against one.", "The values with spin–orbit coupling rest on a further run, with no atom moved. All the others leave it out.", "The hull is built from a list of measured and predicted phases of these elements, in the same method. Most of those were relaxed by a learned potential and then loosely by DFT, which in a few left the potential's cell as it was.", "In our tests the cohesive energies of 22 transition metals missed by 0.4 eV per atom on average, and a compound carries its elements' errors in proportion.", "The states at the Fermi level are averaged over about 0.1 eV.", "A label such as Sr1 counts that element's sites, in the structure's order.", "Our list of phases has no other structure of this formula, so none was compared."], "values": {"formation_energy_eV_per_atom": -1.341, "energy_above_hull_meV_per_atom": 56, "cohesive_energy_eV_per_atom": 4.72, "band_gap_eV": 0.0, "states_at_fermi_level_per_eV_per_atom": 0.31, "unenhanced_sommerfeld_coefficient_mJ_per_K2_per_mol_of_atoms": 0.73, "density_g_per_cm3": 5.87, "volume_Å3_per_atom": 24.71, "magnetic_order": "none", "formation_energy_with_spin_orbit_eV_per_atom": -1.343, "band_gap_with_spin_orbit_eV": 0.0, "states_at_fermi_level_with_spin_orbit_per_eV_per_atom": 0.31, "dimensions_of_bonding": 3, "is_polar": false, "nearest_neighbours_Å": {"Hf–As": 2.73, "Sc–As": 2.77, "Sr–As": 3.07}, "neighbours": {"Sr1": "6 As (4 at 3.10 and 2 at 3.11 Å) [SrAs₆ octahedron, angles 81 to 99°]", "Sr2": "6 As (2 at 3.07 and 4 at 3.08 Å) [SrAs₆ octahedron, angles 81 to 99°]", "Sc": "6 As (4 at 2.77 and 2 at 2.78 Å) [ScAs₆ octahedron, angles 85 to 95°]", "Hf": "6 As (2 at 2.73 and 4 at 2.74 Å) [HfAs₆ octahedron, angles 86 to 94°]", "As1": "1 Hf at 2.73 Å, 2 Sc at 2.77 Å and 3 Sr (2 at 3.08 and 1 at 3.11 Å)", "As2": "2 Hf at 2.74 Å, 1 Sc at 2.78 Å and 3 Sr (1 at 3.07 and 2 at 3.10 Å)"}, "lowest_mixture_of_other_formulas": [{"formula": "SrHfAs2", "space_group": "R-3m", "share_of_atoms": 0.5, "formation_energy_eV_per_atom": -1.34, "structure_is_from": "Alexandria"}, {"formula": "ScAs", "space_group": "Fm-3m", "share_of_atoms": 0.25, "formation_energy_eV_per_atom": -1.612, "structure_is_from": "the Materials Project"}, {"formula": "SrAs", "space_group": "P-62m", "share_of_atoms": 0.25, "formation_energy_eV_per_atom": -1.297, "structure_is_from": "the Materials Project"}], "energy_above_that_mixture_meV_per_atom": 56}, "structure": {"cell": {"a": 7.002, "b": 4.023, "c": 7.387, "beta": 108.23}, "sites": [["Sr", "1a", 0, 0, 0], ["Sr", "1e", 0.5, 0.5, 0], ["Sc", "1f", 0, 0.5, 0.5], ["Hf", "1g", 0.5, 0, 0.5], ["As", "2m", 0.2405, 0, 0.7095], ["As", "2n", 0.2669, 0.5, 0.2903]], "relaxed_in": "r²SCAN+rVV10", "before_relaxation": {"source": "a calculated one from the Alexandria database", "space_group": "P2/m", "cell": {"a": 7.046, "b": 4.056, "c": 7.436, "beta": 108.32}, "sites": [["Sr", "1a", 0, 0, 0], ["Sr", "1e", 0.5, 0.5, 0], ["Sc", "1f", 0, 0.5, 0.5], ["Hf", "1g", 0.5, 0, 0.5], ["As", "2m", 0.2402, 0, 0.7088], ["As", "2n", 0.2671, 0.5, 0.2908]]}}, "notes_on_the_results": {"notes": ["Through its 6 As, Sr1 shares edges with 6 Sr, 4 Sc and 2 Hf, and corners with 6 Hf. Through its 6 As, Sr2 shares edges with 6 Sr, 2 Sc and 4 Hf, and corners with 6 Sc. Through its 6 As, Sc shares edges with 6 Sr, 2 Sc and 4 Hf, and corners with 6 Sr. Through its 6 As, Hf shares edges with 6 Sr, 4 Sc and 2 Hf, and corners with 6 Sr.", "The formation energy is relative to fcc Sr (ferromagnetic in r²SCAN+rVV10, unlike the real metal; the moments lower that metal by about 8 meV per Sr atom), hcp Sc (ferromagnetic in r²SCAN+rVV10, unlike the real metal; the moments lower that metal by about 40 meV per Sc atom), hcp Hf and grey As.", "No moments survive from a start with parallel spins."], "on_the_method": {"known_error": "On compounds with a large volume per atom in our tests, it missed measured formation enthalpies by 0.06 eV per atom and volumes by 1.7% on average. Its competing phases and elements may have used any of our builds. Put on one zero, their energies agreed within 0.13 meV per atom in nine of ten, but about one magnetic run in fifty ended in another state."}}, "run_times": {"relaxation_and_ground_state": ["The learned potential PET-MAD, first guess at the structure, which DFT may not use (8 atoms): 11 s on 4 vCPUs (AMD EPYC).", "r²SCAN+rVV10 single point, 2 runs (8 atoms): 12 s (168 k-points, light settings) and 16 s (50 k-points, spin-polarised) on 4 vCPUs (AMD EPYC).", "r²SCAN+rVV10 single point, 2 runs (8 atoms): 9 s (168 k-points, spin-polarised, light settings) and 13 s (420 k-points) on 16 vCPUs (AMD EPYC).", "r²SCAN+rVV10 relaxation (8 atoms, 200 k-points, 4 steps): 14 s on 16 vCPUs (AMD EPYC).", "r²SCAN+rVV10 single point with band energies (8 atoms, 240 k-points, bands at 324 k-points): 17 s on 16 vCPUs (AMD EPYC).", "r²SCAN+rVV10 single point with density of states (8 atoms, 96 k-points, 768-point k-mesh for the density of states): 15 s on 16 vCPUs (AMD EPYC).", "r²SCAN+rVV10+SOC single point with density of states (8 atoms, 96 k-points, 768-point k-mesh for the density of states): 36 s on 16 vCPUs (AMD EPYC).", "Together these used 30 vCPU-minutes."]}}